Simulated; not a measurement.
{"formula": "Ce(PO4)Cl", "space_group": "C2/m", "property": "band gap", "method": {"name": "HSE06, without phonons or spin–orbit coupling, but for the values that name the coupling", "program": "dft", "known_error": "In our three tests on gaps that end in an empty f level, HSE06 without spin–orbit coupling lay 0 to 1.1 eV above the measured optical gap."}, "notes": ["The change that spin–orbit coupling makes to the gap is from HSE06 made self-consistent with it.", "Coordinates of k are in the reciprocal axes of the conventional cell."], "values": {"band_gap_eV": 2.23, "gap_type": "indirect, but nearly direct", "valence_top_at": "Γ", "conduction_bottom_at": "zone-boundary point k = (1, 0, 0)", "least_direct_gap_eV": 2.24, "least_direct_gap_at": "Γ", "band_gap_with_spin_orbit_eV": 2.12, "conduction_bottom_with_spin_orbit_at": "zone-boundary point k = (1, 0, −0.5)", "least_direct_gap_with_spin_orbit_eV": 2.14}, "structure": {"cell": {"a": 9.777, "b": 6.92, "c": 6.492, "beta": 104.53}, "sites": [["Ce", "4i", 0.2393, 0, 0.1483], ["P", "4i", 0.3641, 0, 0.7347], ["O", "4i", 0.2868, 0, 0.4998], ["O", "4i", 0.477, 0, 0.2358], ["O", "8j", 0.1844, 0.3254, 0.1493], ["Cl", "4i", 0.0216, 0, 0.7643]], "relaxed_in": "r²SCAN", "starting_structure": "a calculated one from the Alexandria database"}, "ground_state": {"method": "r²SCAN", "program": "dft", "energy_above_hull_meV_per_atom": 0, "band_gap_eV": 1.2, "magnetic_order": "none"}, "run_times": {"this_property": ["HSE06 single point with band energies, 2 runs (14 atoms): 99 s (30 k-points, bands at 9 k-points) and 2.9 min (72 k-points, bands at 8 k-points) on 16 vCPUs (AMD EPYC).", "r²SCAN+SOC single point with band energies (14 atoms, 32 k-points, with a search for the band edges over many further k-points): 16 s on 16 vCPUs (AMD EPYC).", "HSE06+SOC single point with band energies (14 atoms, 30 k-points, bands at 1 k-point): 4.4 min on 16 vCPUs (AMD EPYC).", "Together these used 2.5 vCPU-hours."]}}